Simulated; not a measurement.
{"formula": "YMgFe", "space_group": "C2/m", "property": "Bader charges", "method": {"name": "r²SCAN, with Bader's analysis of the density", "program": "our DFT code", "known_error": "In our tests on over 100 crystals, our DFT code's and VASP's mean charges of an element differed by 0.01 e in the median, and by about 0.3 e at most, in perchlorates, where our DFT code's match a calculation with all the electrons."}, "notes": ["A Bader charge is not an oxidation state: in a salt it's usually smaller, and in an alloy it also counts how the atoms share the space.", "Our own script averages the atoms' charges, and gives any maximum of the density on a bond between two like atoms of a non-metal or metalloid to those atoms.", "Electrons between the atoms, as in an electride, count as an atom's unless the density has a maximum there.", "The remaining notes are on the crystal's structure and ground state.", "r²SCAN puts the magnetic metals Cr, Fe and Co too low in energy beside many of their compounds, so one that has been made can seem unstable, most of all where that element is among its competing phases.", "r²SCAN can give a metal moments that are too large, or that the real one lacks, and can choose the wrong order."], "structure": {"cell": {"a": 13.077, "b": 3.782, "c": 5.483, "beta": 98.05}, "sites": [["Y", "4i", 0.1343, 0, 0.3292], ["Mg", "4i", 0.4182, 0, 0.1924], ["Fe", "4i", 0.2301, 0, 0.8738]], "relaxed_in": "r²SCAN", "starting_structure": "a calculated one from the Alexandria database"}, "values": {"mean_charges_e": {"Y": 1.33, "Mg": 0.52, "Fe": -1.85}, "mean_basin_volumes_Å3": {"Y": 20.1, "Mg": 17.8, "Fe": 29.2}}, "ground_state": {"method": "r²SCAN", "program": "our DFT code", "energy_above_hull_meV_per_atom": 157, "magnetic_order": "ferromagnetic"}, "run_times": {"this_property": ["Our DFT code, r²SCAN single point with Bader charges (6 atoms, 800 k-points, spin-polarised): 46 s on 16 vCPUs (Intel Xeon)."]}}